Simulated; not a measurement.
{"material": "VPt₂ on AlN(10-10)", "family": "contacts to nitride semiconductors", "design": {"semiconductor": "AlN", "face": "(10-10)", "contact": "VPt2"}, "name": "VPt₂ on AlN(10-10)", "semiconductor": "AlN", "semiconductor_face": "(10-10)", "contact": "VPt2", "contact_structure": "relaxed from COD 1538092", "contact_space_group": "Immm", "spin": "none, so any magnetic order is left out", "terminating_element": null, "segregated_element": null, "method": "Periodic cells of alternating semiconductor and contact, each with two interfaces and its own orientation of the contact, which takes the strain. The learned potential PET-MAD chose each cell's endings and arrangement. Our DFT code then relaxed all but the semiconductor's middle in r²SCAN (PAW, 480 eV). A barrier joins r²SCAN's Fermi level to the bulk's HSE06 band edges through the electrostatic potential in that middle, with spin–orbit coupling in the valence edge. It and the interface energy are means of the cell's two interfaces. The interface energy is against the bulk semiconductor and the strained contact, whose strain energy is the learned potential's, at the chemical potentials given, which are in the middle of any range that is left free, and against the pure element for any added atoms. That with no reservoir has each cell at the potentials that favour it least, of those that the two crystals allow. A relaxation has settled once its forces are under 0.12 eV/Å and the next step promises under 0.03 eV, or once they are under 0.35 eV/Å and two steps have gained under 0.03 eV.", "check_against_measurements": {"summary": "This method failed its comparison with measurements on such contacts. Against published electron barriers of 13 contacts on GaN and AlN, it was 1.16 eV off (root mean square), though studies of n-type and p-type layers differ by more than that among themselves. Within one study, the difference between two contacts was 1.00 eV off, which is worse than the 0.42 eV of predicting none. AlGaN₂, BN, most compounds and interface energies are unchecked. That comparison came before the search was made to favour stoichiometric faces, and a rerun of most of its cases was still worse than predicting none. The calculated gaps of GaN and AlN are 3.15 and 5.61 eV, against a measured 3.43 (Liu et al., MRS Proceedings) and 6.02 (Physical Review B 82, 075208, 2010). So these values are this method's, and aren't known to be a real contact's.", "properties": {}}, "notes": ["every interface is clean and at 0 K; the search lets the outer 3 to 4 Å of each crystal mix, which for a reactive metal can take up most or all of the contact, as that may be only 11 Å thick", "the search is short and can miss the lowest arrangement, and the barriers have no image lowering or band bending", "the k-mesh is shifted to leave out the zone's centre, so states at a band's very edge aren't sampled; a negative barrier means that the Fermi level lies in the band, and its size is rough", "VASP supplied the band edges' small steps from the k-mesh to the true extrema, and the spin–orbit shift", "in choosing the cells, any more or less N than a stoichiometric face has was priced at whichever end of the semiconductor's range of chemical potentials favours it least"], "electron_barrier_eV": 2.84, "hole_barrier_eV": 2.76, "hse06_band_gap_eV": 5.61, "interface_energy_J_per_m2": 2.45, "interface_energy_with_no_reservoir_J_per_m2": 2.62, "values_are": "means over the cells", "cells_without_a_result": 0, "barrier_standard_error_eV": 0.19, "barrier_standard_error_is": "from the 0.27 eV by which such a contact's cells usually scatter", "chemical_potentials_against_the_elements_eV": {"Al": -1.63, "N": -1.63, "V": -0.9, "Pt": -0.45}, "cells": [{"contact_face": "(011)", "contact_strains_percent": [1.3, -2.4], "area_angstrom2": 61.8, "formula": "Al72N72Pt41V22", "electron_barrier_eV": 2.85, "hole_barrier_eV": 2.76, "interface_energy_J_per_m2": 2.54, "rough_electron_barriers_at_the_semiconductors_upper_and_lower_faces_from_the_field_in_its_middle_eV": [2.93, 2.77], "k_mesh": [4, 4, 1], "largest_force_eV_per_angstrom": 0.099, "relaxation_settled": true, "thickest_mixed_layer_angstrom": 0.0, "contact_atoms": 63, "contact_atoms_over_3.6_angstrom_from_the_semiconductors": 45, "structure_from_the_learned_potential": {"lattice_angstrom": [[-6.212, 0.0, 0.0], [-3.106, -9.947, 0.0], [-1.731, -0.934, 39.712]], "species": ["Pt", "Pt", "Pt", "Pt", "Pt", "Pt", "Pt", "Pt", "Pt", "Pt", "V", "V", "V", "Al", "Al", "Al", "N", "N", "Al", "N", "N", "N", "Al", "N", "N", "Al", "Al", "Al", "N", "Al", "N", "Al", "Al", "N", "N", "Al", "N", "N", "N", "N", "N", "Al", "Al", "Al", "Al", "Al", "N", "Al", "N", "Al", "N", "Al", "N", "Al", "N", "Al", "N", "Al", "N", "Al", "N", "Al", "N", "Al", "N", "Al", "N", "Al", "N", "Al", "N", "Al", "N", "Al", "N", "Al", "N", "Al", "N", "Al", "N", "Al", "N", "Al", "N", "Al", "N", "Al", "N", "Al", "N", "Al", "N", "Al", "N", "Al", "N", "Al", "N", "Al", "N", "Al", "N", "Al", "N", "Al", "N", "Al", "N", "Al", "N", "Al", "N", "Al", "N", "Al", "N", "Al", "N", "Al", "N", "Al", "N", "Al", "N", "Al", "Al", "Al", "N", "Al", "N", "N", "N", "Al", "Al", "Al", "N", "N", "N", "N", "Al", "N", "N", "Al", "Al", "N", "Al", "Al", "N", "Al", "Al", "N", "N", "N", "N", "Al", "Al", "V", "V", "V", "V", "Pt", "Pt", "Pt", "Pt", "Pt", "Pt", "Pt", "Pt", "Pt", "Pt", "Pt", "V", "V", "V", "V", "V", "Pt", "Pt", "Pt", "Pt", "Pt", "Pt", "Pt", "Pt", "Pt", "Pt", "V", "V", "V", "V", "V", "Pt", "Pt", "Pt", "Pt", "Pt", "Pt", "Pt", "Pt", "Pt", "Pt", "V", "V", "V", "V", "V"], "cartesian_positions_angstrom": [[-7.511, -7.048, -15.116], [-3.096, -4.909, -14.992], [-0.774, -1.144, -14.939], [-5.643, -9.071, -14.951], [-5.029, -3.071, -14.904], [-4.935, -6.658, -13.978], [-3.067, -8.779, -13.715], [-6.898, -4.786, -13.614], [-4.296, -0.705, -13.6], [-2.739, -2.924, -13.058], [-6.494, -2.436, -12.993], [-2.699, -6.524, -12.979], [-6.819, -7.912, -12.852], [-9.276, -9.893, -11.394], [-3.14, -0.134, -11.253], [-6.251, -5.041, -11.243], [-6.228, -1.876, -11.225], [-6.257, -6.952, -11.201], [-3.068, -4.686, -11.129], [-3.068, -6.641, -11.146], [-3.096, -1.989, -11.106], [-4.647, -9.368, -10.447], [-4.65, -7.458, -10.386], [-7.782, -9.336, -10.358], [-4.721, -4.375, -10.333], [-4.696, -2.496, -10.305], [-1.523, -2.489, -10.248], [-7.791, -7.436, -10.24], [-1.486, -4.361, -10.215], [-1.544, 0.021, -8.557], [-4.66, -6.886, -8.572], [-4.668, 0.01, -8.525], [-4.672, -4.981, -8.514], [-4.671, -1.886, -8.536], [-1.542, -1.869, -8.503], [-7.753, -4.971, -8.452], [-7.769, -6.866, -8.484], [-6.208, -9.354, -7.658], [-3.112, -9.343, -7.647], [-3.12, -4.373, -7.63], [-6.199, -4.377, -7.601], [-3.11, -2.469, -7.619], [-6.202, -7.461, -7.619], [-3.121, -7.451, -7.611], [-6.208, -2.476, -7.598], [-3.11, -4.957, -5.818], [-3.111, -6.857, -5.836], [-6.207, -4.966, -5.808], [-6.208, -6.865, -5.84], [-3.108, -9.931, -5.826], [-6.21, -1.88, -5.829], [-6.21, -9.933, -5.831], [-3.108, -1.884, -5.839], [-4.659, -7.446, -4.931], [-4.659, -9.345, -4.931], [-7.765, -7.446, -4.931], [-7.765, -9.345, -4.931], [-1.553, -2.472, -4.931], [-1.553, -4.371, -4.931], [-4.659, -2.472, -4.931], [-4.659, -4.371, -4.931], [-1.553, -4.959, -3.138], [-7.765, -6.858, -3.138], [-4.659, -4.959, -3.138], [-4.659, -6.858, -3.138], [-7.765, -9.932, -3.138], [-4.659, -1.885, -3.138], [-4.659, -9.932, -3.138], [-1.553, -1.885, -3.138], [-3.106, -7.446, -2.242], [-3.106, -9.345, -2.242], [-6.212, -7.446, -2.242], [-6.212, -9.345, -2.242], [-6.212, -2.472, -2.242], [-6.212, -4.371, -2.242], [-3.106, -2.472, -2.242], [-3.106, -4.371, -2.242], [-6.212, -4.959, -0.448], [-6.212, -6.858, -0.448], [-3.106, -4.959, -0.448], [-3.106, -6.858, -0.448], [-6.212, -9.932, -0.448], [-3.106, -1.885, -0.448], [-3.106, -9.932, -0.448], [-6.212, -1.885, -0.448], [-7.765, -7.446, 0.448], [-7.765, -9.345, 0.448], [-4.659, -7.446, 0.448], [-4.659, -9.345, 0.448], [-4.659, -2.472, 0.448], [-4.659, -4.371, 0.448], [-1.553, -2.472, 0.448], [-1.553, -4.371, 0.448], [-4.659, -4.959, 2.242], [-4.659, -6.858, 2.242], [-1.553, -4.959, 2.242], [-7.765, -6.858, 2.242], [-4.659, -9.932, 2.242], [-1.553, -1.885, 2.242], [-7.765, -9.932, 2.242], [-4.659, -1.885, 2.242], [-6.212, -7.446, 3.138], [-6.212, -9.345, 3.138], [-3.106, -7.446, 3.138], [-3.106, -9.345, 3.138], [-3.106, -2.472, 3.138], [-3.106, -4.371, 3.138], [-6.212, -2.472, 3.138], [-6.212, -4.371, 3.138], [-3.106, -4.959, 4.931], [-3.106, -6.858, 4.931], [-6.212, -4.959, 4.931], [-6.212, -6.858, 4.931], [-3.106, -9.932, 4.931], [-6.212, -1.885, 4.931], [-6.212, -9.932, 4.931], [-3.106, -1.885, 4.931], [-4.655, -7.446, 5.809], [-4.662, -9.344, 5.837], [-7.766, -7.446, 5.819], [-7.766, -9.346, 5.843], [-1.558, -2.476, 5.812], [-1.552, -4.375, 5.846], [-4.654, -2.47, 5.823], [-4.659, -4.368, 5.842], [-1.561, 0.01, 7.616], [-4.653, -4.957, 7.626], [-4.666, 0.013, 7.627], [-4.642, -6.855, 7.603], [-7.757, -4.966, 7.634], [-1.566, -1.885, 7.606], [-7.762, -6.864, 7.628], [-4.65, -1.886, 7.638], [-6.229, -2.497, 8.454], [-6.187, -7.452, 8.469], [-3.11, -7.447, 8.503], [-3.12, -9.342, 8.535], [-3.101, -4.362, 8.551], [-6.203, -4.38, 8.56], [-6.219, -9.357, 8.555], [-3.089, -2.465, 8.532], [-6.279, -1.903, 10.216], [-6.14, -6.827, 10.233], [-0.054, -0.02, 10.306], [-3.104, -4.938, 10.327], [-3.108, -6.829, 10.32], [-3.122, 0.008, 10.352], [-6.175, -4.944, 10.377], [-3.067, -1.882, 10.389], [-7.703, -7.4, 11.101], [-4.723, -2.366, 11.122], [-7.832, -9.311, 11.188], [-4.679, -9.338, 11.225], [-4.612, -4.286, 11.292], [-1.559, -4.453, 11.298], [-4.656, -7.398, 11.282], [-1.487, -2.503, 11.381], [-1.929, -5.295, 13.082], [-8.124, -9.264, 13.078], [-4.582, -9.478, 13.122], [-4.194, -3.898, 13.186], [-5.881, -1.695, 13.204], [-6.468, -7.344, 13.222], [-3.798, -7.128, 13.772], [-3.42, -1.042, 14.124], [-1.726, -3.106, 14.182], [-5.98, -5.056, 14.413], [-3.396, -4.854, 15.41], [-0.805, -0.669, 15.419], [-5.744, -8.689, 15.42], [-7.837, -6.892, 15.465], [-5.162, -2.746, 15.519], [-2.81, -2.438, 16.597], [-5.33, -6.428, 16.652], [-4.626, -0.428, 16.583], [-7.224, -4.416, 16.632], [-3.421, -8.395, 16.647], [-4.73, -4.105, 17.793], [-7.193, -8.093, 17.799], [-6.593, -2.111, 17.778], [-2.863, -6.1, 17.795], [-2.225, -0.129, 17.759], [-6.557, -5.682, 18.905], [-9.026, -9.665, 18.915], [-2.216, -3.682, 18.902], [-4.678, -7.682, 18.918], [-4.065, -1.689, 18.894], [-1.632, -1.394, 20.092], [-4.135, -5.348, 20.067], [-6.581, -9.369, 20.08], [-6.002, -3.356, 20.077], [-8.46, -7.368, 20.095], [-3.562, -3.05, 21.262], [-6.038, -7.036, 21.25], [-5.419, -1.086, 21.292], [-1.703, -5.038, 21.247], [-4.171, -9.047, 21.273], [-5.401, -4.617, 22.368], [-7.85, -8.626, 22.358], [-1.056, -2.658, 22.416], [-3.54, -6.611, 22.342], [-2.89, -0.653, 22.417], [-0.435, -0.427, 23.588], [-2.959, -4.338, 23.524], [-5.426, -8.28, 23.513], [-4.841, -2.351, 23.617], [-7.293, -6.26, 23.513]]}, "structure_relaxed_in_r2scan": {"lattice_angstrom": [[-6.212, 0.0, 0.0], [-3.106, -9.947, 0.0], [-1.71, -0.907, 39.722]], "species": ["Pt", "Pt", "Pt", "Pt", "Pt", "Pt", "Pt", "Pt", "Pt", "Pt", "V", "V", "V", "Al", "Al", "Al", "N", "N", "Al", "N", "N", "N", "Al", "N", "N", "Al", "Al", "Al", "N", "Al", "N", "Al", "Al", "N", "N", "Al", "N", "N", "N", "N", "N", "Al", "Al", "Al", "Al", "Al", "N", "Al", "N", "Al", "N", "Al", "N", "Al", "N", "Al", "N", "Al", "N", "Al", "N", "Al", "N", "Al", "N", "Al", "N", "Al", "N", "Al", "N", "Al", "N", "Al", "N", "Al", "N", "Al", "N", "Al", "N", "Al", "N", "Al", "N", "Al", "N", "Al", "N", "Al", "N", "Al", "N", "Al", "N", "Al", "N", "Al", "N", "Al", "N", "Al", "N", "Al", "N", "Al", "N", "Al", "N", "Al", "N", "Al", "N", "Al", "N", "Al", "N", "Al", "N", "Al", "N", "Al", "N", "Al", "N", "Al", "Al", "Al", "N", "Al", "N", "N", "N", "Al", "Al", "Al", "N", "N", "N", "N", "Al", "N", "N", "Al", "Al", "N", "Al", "Al", "N", "Al", "Al", "N", "N", "N", "N", "Al", "Al", "V", "V", "V", "V", "Pt", "Pt", "Pt", "Pt", "Pt", "Pt", "Pt", "Pt", "Pt", "Pt", "Pt", "V", "V", "V", "V", "V", "Pt", "Pt", "Pt", "Pt", "Pt", "Pt", "Pt", "Pt", "Pt", "Pt", "V", "V", "V", "V", "V", "Pt", "Pt", "Pt", "Pt", "Pt", "Pt", "Pt", "Pt", "Pt", "Pt", "V", "V", "V", "V", "V"], "cartesian_positions_angstrom": [[-7.502, -7.074, -15.113], [-3.048, -4.929, -14.98], [-0.768, -1.143, -14.924], [-5.633, -9.066, -14.953], [-4.983, -3.082, -14.906], [-4.919, -6.649, -13.993], [-3.058, -8.76, -13.704], [-6.861, -4.764, -13.639], [-4.297, -0.706, -13.636], [-2.706, -2.941, -13.084], [-6.423, -2.425, -12.998], [-2.645, -6.519, -12.94], [-6.815, -7.877, -12.859], [-9.279, -9.874, -11.41], [-3.139, -0.129, -11.274], [-6.258, -5.027, -11.262], [-6.22, -1.852, -11.209], [-6.262, -6.94, -11.189], [-3.071, -4.644, -11.14], [-3.086, -6.611, -11.133], [-3.086, -1.975, -11.078], [-4.649, -9.356, -10.431], [-4.656, -7.449, -10.398], [-7.783, -9.328, -10.346], [-4.726, -4.354, -10.327], [-4.693, -2.476, -10.309], [-1.514, -2.476, -10.261], [-7.8, -7.425, -10.253], [-1.486, -4.346, -10.208], [-1.544, 0.027, -8.579], [-4.664, -6.875, -8.56], [-4.67, 0.016, -8.543], [-4.672, -4.971, -8.535], [-4.671, -1.878, -8.516], [-1.537, -1.864, -8.491], [-7.755, -4.963, -8.469], [-7.771, -6.857, -8.479], [-6.208, -9.351, -7.651], [-3.113, -9.338, -7.64], [-3.12, -4.368, -7.624], [-6.199, -4.373, -7.595], [-3.107, -2.463, -7.629], [-6.204, -7.456, -7.63], [-3.123, -7.445, -7.621], [-6.208, -2.471, -7.604], [-3.111, -4.956, -5.83], [-3.111, -6.856, -5.828], [-6.207, -4.966, -5.819], [-6.208, -6.865, -5.831], [-3.108, -9.93, -5.839], [-6.21, -1.879, -5.818], [-6.21, -9.932, -5.844], [-3.107, -1.884, -5.83], [-4.659, -7.446, -4.931], [-4.659, -9.345, -4.931], [-7.765, -7.446, -4.931], [-7.765, -9.345, -4.931], [-1.553, -2.472, -4.931], [-1.553, -4.371, -4.931], [-4.659, -2.472, -4.931], [-4.659, -4.371, -4.931], [-1.553, -4.959, -3.138], [-7.765, -6.858, -3.138], [-4.659, -4.959, -3.138], [-4.659, -6.858, -3.138], [-7.765, -9.932, -3.138], [-4.659, -1.885, -3.138], [-4.659, -9.932, -3.138], [-1.553, -1.885, -3.138], [-3.106, -7.446, -2.242], [-3.106, -9.345, -2.242], [-6.212, -7.446, -2.242], [-6.212, -9.345, -2.242], [-6.212, -2.472, -2.242], [-6.212, -4.371, -2.242], [-3.106, -2.472, -2.242], [-3.106, -4.371, -2.242], [-6.212, -4.959, -0.448], [-6.212, -6.858, -0.448], [-3.106, -4.959, -0.448], [-3.106, -6.858, -0.448], [-6.212, -9.932, -0.448], [-3.106, -1.885, -0.448], [-3.106, -9.932, -0.448], [-6.212, -1.885, -0.448], [-7.765, -7.446, 0.448], [-7.765, -9.345, 0.448], [-4.659, -7.446, 0.448], [-4.659, -9.345, 0.448], [-4.659, -2.472, 0.448], [-4.659, -4.371, 0.448], [-1.553, -2.472, 0.448], [-1.553, -4.371, 0.448], [-4.659, -4.959, 2.242], [-4.659, -6.858, 2.242], [-1.553, -4.959, 2.242], [-7.765, -6.858, 2.242], [-4.659, -9.932, 2.242], [-1.553, -1.885, 2.242], [-7.765, -9.932, 2.242], [-4.659, -1.885, 2.242], [-6.212, -7.446, 3.138], [-6.212, -9.345, 3.138], [-3.106, -7.446, 3.138], [-3.106, -9.345, 3.138], [-3.106, -2.472, 3.138], [-3.106, -4.371, 3.138], [-6.212, -2.472, 3.138], [-6.212, -4.371, 3.138], [-3.106, -4.959, 4.931], [-3.106, -6.858, 4.931], [-6.212, -4.959, 4.931], [-6.212, -6.858, 4.931], [-3.106, -9.932, 4.931], [-6.212, -1.885, 4.931], [-6.212, -9.932, 4.931], [-3.106, -1.885, 4.931], [-4.655, -7.447, 5.821], [-4.662, -9.344, 5.828], [-7.768, -7.446, 5.832], [-7.766, -9.346, 5.833], [-1.56, -2.478, 5.823], [-1.553, -4.376, 5.838], [-4.654, -2.471, 5.835], [-4.658, -4.369, 5.835], [-1.566, 0.011, 7.627], [-4.657, -4.956, 7.639], [-4.67, 0.015, 7.636], [-4.643, -6.854, 7.595], [-7.762, -4.964, 7.647], [-1.573, -1.884, 7.599], [-7.768, -6.862, 7.621], [-4.653, -1.885, 7.629], [-6.234, -2.49, 8.465], [-6.189, -7.447, 8.481], [-3.115, -7.443, 8.527], [-3.124, -9.339, 8.524], [-3.104, -4.36, 8.549], [-6.209, -4.374, 8.547], [-6.223, -9.352, 8.543], [-3.094, -2.461, 8.555], [-6.291, -1.892, 10.203], [-6.138, -6.814, 10.215], [-0.063, -0.012, 10.316], [-3.116, -4.943, 10.351], [-3.116, -6.832, 10.32], [-3.134, 0.017, 10.365], [-6.181, -4.94, 10.388], [-3.078, -1.871, 10.38], [-7.694, -7.378, 11.121], [-4.739, -2.352, 11.127], [-7.844, -9.292, 11.182], [-4.689, -9.343, 11.217], [-4.623, -4.265, 11.278], [-1.563, -4.459, 11.298], [-4.673, -7.41, 11.294], [-1.49, -2.512, 11.378], [-1.914, -5.297, 13.124], [-8.131, -9.248, 13.093], [-4.562, -9.525, 13.128], [-4.222, -3.904, 13.173], [-5.847, -1.656, 13.217], [-6.452, -7.364, 13.245], [-3.812, -7.171, 13.784], [-3.428, -1.049, 14.138], [-1.679, -3.09, 14.177], [-5.96, -5.09, 14.432], [-3.377, -4.829, 15.397], [-0.802, -0.667, 15.418], [-5.722, -8.691, 15.436], [-7.873, -6.902, 15.427], [-5.161, -2.767, 15.5], [-2.798, -2.437, 16.597], [-5.318, -6.429, 16.671], [-4.631, -0.423, 16.619], [-7.223, -4.436, 16.626], [-3.425, -8.405, 16.662], [-4.712, -4.121, 17.769], [-7.176, -8.097, 17.784], [-6.584, -2.13, 17.77], [-2.839, -6.101, 17.786], [-2.212, -0.142, 17.767], [-6.544, -5.69, 18.909], [-9.018, -9.675, 18.921], [-2.221, -3.68, 18.91], [-4.663, -7.69, 18.926], [-4.074, -1.701, 18.905], [-1.617, -1.396, 20.105], [-4.11, -5.339, 20.07], [-6.575, -9.366, 20.094], [-5.979, -3.361, 20.09], [-8.442, -7.36, 20.105], [-3.528, -3.042, 21.276], [-6.018, -7.024, 21.244], [-5.384, -1.075, 21.299], [-1.668, -5.023, 21.25], [-4.139, -9.036, 21.278], [-5.382, -4.613, 22.382], [-7.821, -8.611, 22.374], [-1.025, -2.642, 22.431], [-3.516, -6.593, 22.345], [-2.856, -0.645, 22.433], [-0.421, -0.393, 23.589], [-2.929, -4.32, 23.557], [-5.402, -8.244, 23.521], [-4.801, -2.333, 23.62], [-7.273, -6.242, 23.521]]}}, {"contact_face": "(011)", "contact_strains_percent": [5.2, -6.1], "area_angstrom2": 61.8, "formula": "Al72N72Pt41V22", "electron_barrier_eV": 2.84, "hole_barrier_eV": 2.77, "interface_energy_J_per_m2": 2.35, "rough_electron_barriers_at_the_semiconductors_upper_and_lower_faces_from_the_field_in_its_middle_eV": [2.78, 2.9], "k_mesh": [6, 2, 1], "largest_force_eV_per_angstrom": 0.103, "relaxation_settled": true, "thickest_mixed_layer_angstrom": 0.0, "contact_atoms": 63, "contact_atoms_over_3.6_angstrom_from_the_semiconductors": 45, "structure_from_the_learned_potential": {"lattice_angstrom": [[0.0, 4.974, 0.0], [-12.424, 0.0, 0.0], [3.911, 2.608, 39.824]], "species": ["Pt", "Pt", "Pt", "Pt", "Pt", "Pt", "Pt", "Pt", "Pt", "Pt", "V", "V", "V", "Pt", "Al", "Al", "Al", "N", "N", "N", "N", "Al", "Al", "N", "N", "Al", "N", "Al", "Al", "N", "N", "Al", "Al", "N", "N", "Al", "N", "Al", "N", "N", "N", "Al", "N", "Al", "Al", "Al", "Al", "N", "Al", "N", "Al", "N", "Al", "N", "Al", "N", "Al", "N", "Al", "N", "Al", "N", "Al", "N", "Al", "N", "Al", "N", "Al", "N", "Al", "N", "Al", "N", "Al", "N", "Al", "N", "Al", "N", "Al", "N", "Al", "N", "Al", "N", "Al", "N", "Al", "N", "Al", "N", "Al", "N", "Al", "N", "Al", "N", "Al", "N", "Al", "N", "Al", "N", "Al", "N", "Al", "N", "Al", "N", "Al", "N", "Al", "N", "Al", "N", "Al", "N", "Al", "N", "Al", "N", "Al", "N", "Al", "N", "Al", "Al", "Al", "Al", "N", "N", "N", "N", "N", "N", "Al", "Al", "Al", "Al", "N", "N", "Al", "Al", "N", "N", "N", "Al", "N", "Al", "N", "N", "Al", "N", "N", "Al", "Al", "Al", "V", "V", "V", "V", "Pt", "Pt", "Pt", "Pt", "Pt", "Pt", "Pt", "Pt", "Pt", "Pt", "V", "V", "V", "V", "V", "Pt", "Pt", "Pt", "Pt", "Pt", "Pt", "Pt", "Pt", "Pt", "Pt", "V", "V", "V", "V", "V", "Pt", "Pt", "Pt", "Pt", "Pt", "Pt", "Pt", "Pt", "Pt", "Pt", "V", "V", "V", "V", "V"], "cartesian_positions_angstrom": [[-2.951, 4.77, -15.383], [-0.353, 0.834, -15.322], [-10.544, 2.376, -15.26], [-5.364, 3.799, -15.157], [-7.948, 3.105, -15.038], [-1.104, 3.378, -14.111], [-9.992, 4.916, -13.915], [-7.388, 0.647, -13.668], [-4.722, 0.822, -13.373], [-2.042, 0.965, -13.218], [-3.44, 3.103, -13.108], [-6.201, 2.847, -13.049], [-9.333, 2.418, -13.025], [-11.798, 1.875, -12.91], [-9.311, 4.966, -11.311], [-6.201, 0.125, -11.282], [-12.422, 4.999, -11.276], [-9.279, 3.051, -11.24], [-3.174, 3.209, -11.235], [-6.235, 3.166, -11.204], [-12.395, 3.108, -11.204], [-3.149, 0.148, -11.178], [-1.544, 2.523, -10.384], [-7.77, 0.594, -10.335], [-10.833, 0.552, -10.321], [-10.872, 2.455, -10.328], [-1.549, 0.627, -10.298], [-7.763, 2.482, -10.294], [-4.682, 2.544, -10.298], [-4.694, 0.665, -10.25], [-1.561, 3.091, -8.568], [-10.863, 4.956, -8.514], [-7.768, 4.978, -8.512], [-10.861, 3.06, -8.54], [-7.765, 3.08, -8.533], [-1.551, 4.986, -8.502], [-4.667, 3.11, -8.522], [-4.669, 5.002, -8.472], [-12.417, 0.592, -7.631], [-9.315, 0.588, -7.626], [-3.105, 0.61, -7.618], [-0.004, 2.492, -7.639], [-6.227, 0.608, -7.614], [-3.099, 2.508, -7.627], [-9.322, 2.484, -7.616], [-6.215, 2.502, -7.608], [-6.215, 0.016, -5.814], [-6.212, 3.093, -5.832], [-3.104, 0.016, -5.818], [-3.106, 3.091, -5.84], [0.002, 0.012, -5.826], [-0.002, 3.086, -5.847], [-9.317, 0.01, -5.821], [-9.316, 3.085, -5.837], [-7.765, 2.501, -4.931], [-7.765, 0.602, -4.931], [-4.659, 2.501, -4.931], [-4.659, 0.602, -4.931], [-1.553, 2.501, -4.931], [-1.553, 0.602, -4.931], [-10.871, 2.501, -4.931], [-10.871, 0.602, -4.931], [-4.659, 0.014, -3.138], [-4.659, 3.089, -3.138], [-1.553, 0.014, -3.138], [-1.553, 3.089, -3.138], [-10.871, 0.014, -3.138], [-10.871, 3.089, -3.138], [-7.765, 0.014, -3.138], [-7.765, 3.089, -3.138], [-6.212, 2.501, -2.242], [-6.212, 0.602, -2.242], [-3.106, 2.501, -2.242], [-3.106, 0.602, -2.242], [0.0, 2.501, -2.242], [0.0, 0.602, -2.242], [-9.318, 2.501, -2.242], [-9.318, 0.602, -2.242], [-3.106, 0.014, -0.448], [-3.106, 3.089, -0.448], [0.0, 0.014, -0.448], [0.0, 3.089, -0.448], [-9.318, 0.014, -0.448], [-9.318, 3.089, -0.448], [-6.212, 0.014, -0.448], [-6.212, 3.089, -0.448], [-4.659, 2.501, 0.448], [-4.659, 0.602, 0.448], [-1.553, 2.501, 0.448], [-1.553, 0.602, 0.448], [-10.871, 2.501, 0.448], [-10.871, 0.602, 0.448], [-7.765, 2.501, 0.448], [-7.765, 0.602, 0.448], [-1.553, 0.014, 2.242], [-1.553, 3.089, 2.242], [-10.871, 0.014, 2.242], [-10.871, 3.089, 2.242], [-7.765, 0.014, 2.242], [-7.765, 3.089, 2.242], [-4.659, 0.014, 2.242], [-4.659, 3.089, 2.242], [-3.106, 2.501, 3.138], [-3.106, 0.602, 3.138], [0.0, 2.501, 3.138], [0.0, 0.602, 3.138], [-9.318, 2.501, 3.138], [-9.318, 0.602, 3.138], [-6.212, 2.501, 3.138], [-6.212, 0.602, 3.138], [0.0, 0.014, 4.931], [0.0, 3.089, 4.931], [-9.318, 0.014, 4.931], [-9.318, 3.089, 4.931], [-6.212, 0.014, 4.931], [-6.212, 3.089, 4.931], [-3.106, 0.014, 4.931], [-3.106, 3.089, 4.931], [-1.553, 2.5, 5.821], [-1.558, 0.6, 5.842], [-10.871, 2.5, 5.818], [-10.87, 0.604, 5.827], [-7.764, 2.504, 5.816], [-7.762, 0.607, 5.83], [-4.658, 2.503, 5.827], [-4.658, 0.602, 5.851], [-10.867, 4.978, 7.595], [-7.753, 4.991, 7.604], [-1.569, 4.978, 7.625], [-4.651, 4.992, 7.642], [-7.765, 3.096, 7.618], [-1.552, 3.08, 7.628], [-10.872, 3.083, 7.626], [-4.655, 3.091, 7.638], [-9.31, 0.601, 8.498], [-12.421, 0.589, 8.5], [-6.22, 2.516, 8.506], [-9.314, 2.496, 8.5], [-3.098, 2.489, 8.516], [-0.001, 2.484, 8.509], [-6.215, 0.62, 8.546], [-3.107, 0.591, 8.59], [-12.408, 4.95, 10.244], [-9.301, 4.974, 10.251], [-6.244, 3.147, 10.304], [-9.32, 3.094, 10.304], [-3.075, 3.084, 10.316], [-6.234, 0.058, 10.328], [-12.421, 3.064, 10.335], [-3.09, 4.984, 10.407], [-10.846, 0.591, 11.121], [-7.798, 0.675, 11.205], [-4.686, 2.629, 11.214], [-1.47, 0.559, 11.227], [-4.715, 0.717, 11.26], [-10.87, 2.532, 11.294], [-7.785, 2.609, 11.331], [-1.535, 2.468, 11.349], [-10.686, 0.285, 12.953], [-0.948, 4.817, 12.992], [-8.084, 0.232, 13.02], [-4.873, 0.603, 13.162], [-3.533, 3.48, 13.2], [-6.481, 3.337, 13.541], [-9.42, 2.917, 13.584], [-12.265, 2.318, 13.645], [-2.582, 1.044, 14.195], [-6.692, 0.908, 15.027], [-11.848, 4.688, 15.155], [-9.324, 0.521, 15.183], [-1.831, 3.518, 15.272], [-4.534, 2.467, 15.368], [-1.207, 1.022, 16.458], [-11.082, 2.102, 16.317], [-3.693, 4.981, 16.452], [-6.13, 3.92, 16.549], [-8.627, 2.882, 16.336], [-0.51, 3.472, 17.586], [-10.444, 4.457, 17.496], [-3.018, 2.481, 17.615], [-5.503, 1.443, 17.641], [-7.975, 0.483, 17.552], [-12.293, 1.104, 18.671], [-9.823, 2.118, 18.641], [-2.365, 0.112, 18.717], [-4.834, 4.085, 18.788], [-7.336, 3.101, 18.705], [-1.685, 2.573, 19.905], [-11.633, 3.582, 19.874], [-4.136, 1.562, 19.96], [-6.645, 0.584, 19.914], [-9.165, 4.581, 19.837], [-1.028, 5.065, 21.096], [-10.961, 1.078, 21.046], [-3.467, 4.03, 21.184], [-5.94, 3.036, 21.108], [-8.459, 2.073, 21.03], [-0.4, 2.699, 22.207], [-10.313, 3.682, 22.198], [-2.863, 1.69, 22.351], [-5.32, 0.679, 22.259], [-7.824, 4.655, 22.125], [-2.24, 4.097, 23.521], [-12.167, 5.105, 23.274], [-4.673, 3.254, 23.518], [-7.074, 2.254, 23.299], [-9.581, 1.145, 23.228]]}, "structure_relaxed_in_r2scan": {"lattice_angstrom": [[0.0, 4.974, 0.0], [-12.424, 0.0, 0.0], [3.828, 2.634, 39.804]], "species": ["Pt", "Pt", "Pt", "Pt", "Pt", "Pt", "Pt", "Pt", "Pt", "Pt", "V", "V", "V", "Pt", "Al", "Al", "Al", "N", "N", "N", "N", "Al", "Al", "N", "N", "Al", "N", "Al", "Al", "N", "N", "Al", "Al", "N", "N", "Al", "N", "Al", "N", "N", "N", "Al", "N", "Al", "Al", "Al", "Al", "N", "Al", "N", "Al", "N", "Al", "N", "Al", "N", "Al", "N", "Al", "N", "Al", "N", "Al", "N", "Al", "N", "Al", "N", "Al", "N", "Al", "N", "Al", "N", "Al", "N", "Al", "N", "Al", "N", "Al", "N", "Al", "N", "Al", "N", "Al", "N", "Al", "N", "Al", "N", "Al", "N", "Al", "N", "Al", "N", "Al", "N", "Al", "N", "Al", "N", "Al", "N", "Al", "N", "Al", "N", "Al", "N", "Al", "N", "Al", "N", "Al", "N", "Al", "N", "Al", "N", "Al", "N", "Al", "N", "Al", "Al", "Al", "Al", "N", "N", "N", "N", "N", "N", "Al", "Al", "Al", "Al", "N", "N", "Al", "Al", "N", "N", "N", "Al", "N", "Al", "N", "N", "Al", "N", "N", "Al", "Al", "Al", "V", "V", "V", "V", "Pt", "Pt", "Pt", "Pt", "Pt", "Pt", "Pt", "Pt", "Pt", "Pt", "V", "V", "V", "V", "V", "Pt", "Pt", "Pt", "Pt", "Pt", "Pt", "Pt", "Pt", "Pt", "Pt", "V", "V", "V", "V", "V", "Pt", "Pt", "Pt", "Pt", "Pt", "Pt", "Pt", "Pt", "Pt", "Pt", "V", "V", "V", "V", "V"], "cartesian_positions_angstrom": [[-2.879, 4.649, -15.373], [-0.349, 0.873, -15.334], [-10.539, 2.393, -15.205], [-5.39, 3.91, -15.04], [-7.966, 3.08, -15.122], [-0.908, 3.439, -14.068], [-9.885, 4.909, -13.927], [-7.275, 0.597, -13.611], [-4.667, 1.438, -14.048], [-2.085, 0.979, -13.236], [-3.165, 3.196, -13.164], [-6.498, 2.906, -13.043], [-9.239, 2.473, -13.0], [-11.791, 1.74, -12.903], [-9.339, 4.97, -11.295], [-6.293, 0.127, -11.297], [-12.414, 4.98, -11.237], [-9.304, 3.055, -11.186], [-3.145, 3.237, -11.24], [-6.246, 3.164, -11.198], [-12.388, 3.095, -11.178], [-3.087, 0.16, -11.183], [-1.537, 2.524, -10.38], [-7.805, 0.602, -10.286], [-10.843, 0.549, -10.268], [-10.88, 2.446, -10.316], [-1.534, 0.634, -10.249], [-7.778, 2.483, -10.289], [-4.674, 2.561, -10.36], [-4.706, 0.674, -10.361], [-1.56, 3.092, -8.544], [-10.865, 4.95, -8.498], [-7.778, 4.976, -8.51], [-10.864, 3.055, -8.508], [-7.768, 3.08, -8.51], [-1.55, 4.986, -8.495], [-4.665, 3.112, -8.553], [-4.676, 5.013, -8.549], [-12.421, 0.59, -7.606], [-9.317, 0.585, -7.6], [-3.124, 0.611, -7.632], [-0.006, 2.488, -7.634], [-6.215, 0.607, -7.628], [-3.108, 2.513, -7.644], [-9.322, 2.479, -7.611], [-6.209, 2.506, -7.628], [-6.211, 0.017, -5.833], [-6.21, 3.091, -5.832], [-3.11, 0.018, -5.836], [-3.108, 3.091, -5.838], [0.001, 0.009, -5.824], [-0.002, 3.084, -5.83], [-9.318, 0.007, -5.82], [-9.316, 3.084, -5.82], [-7.765, 2.501, -4.931], [-7.765, 0.602, -4.931], [-4.659, 2.501, -4.931], [-4.659, 0.602, -4.931], [-1.553, 2.501, -4.931], [-1.553, 0.602, -4.931], [-10.871, 2.501, -4.931], [-10.871, 0.602, -4.931], [-4.659, 0.014, -3.138], [-4.659, 3.089, -3.138], [-1.553, 0.014, -3.138], [-1.553, 3.089, -3.138], [-10.871, 0.014, -3.138], [-10.871, 3.089, -3.138], [-7.765, 0.014, -3.138], [-7.765, 3.089, -3.138], [-6.212, 2.501, -2.242], [-6.212, 0.602, -2.242], [-3.106, 2.501, -2.242], [-3.106, 0.602, -2.242], [0.0, 2.501, -2.242], [0.0, 0.602, -2.242], [-9.318, 2.501, -2.242], [-9.318, 0.602, -2.242], [-3.106, 0.014, -0.448], [-3.106, 3.089, -0.448], [0.0, 0.014, -0.448], [0.0, 3.089, -0.448], [-9.318, 0.014, -0.448], [-9.318, 3.089, -0.448], [-6.212, 0.014, -0.448], [-6.212, 3.089, -0.448], [-4.659, 2.501, 0.448], [-4.659, 0.602, 0.448], [-1.553, 2.501, 0.448], [-1.553, 0.602, 0.448], [-10.871, 2.501, 0.448], [-10.871, 0.602, 0.448], [-7.765, 2.501, 0.448], [-7.765, 0.602, 0.448], [-1.553, 0.014, 2.242], [-1.553, 3.089, 2.242], [-10.871, 0.014, 2.242], [-10.871, 3.089, 2.242], [-7.765, 0.014, 2.242], [-7.765, 3.089, 2.242], [-4.659, 0.014, 2.242], [-4.659, 3.089, 2.242], [-3.106, 2.501, 3.138], [-3.106, 0.602, 3.138], [0.0, 2.501, 3.138], [0.0, 0.602, 3.138], [-9.318, 2.501, 3.138], [-9.318, 0.602, 3.138], [-6.212, 2.501, 3.138], [-6.212, 0.602, 3.138], [0.0, 0.014, 4.931], [0.0, 3.089, 4.931], [-9.318, 0.014, 4.931], [-9.318, 3.089, 4.931], [-6.212, 0.014, 4.931], [-6.212, 3.089, 4.931], [-3.106, 0.014, 4.931], [-3.106, 3.089, 4.931], [-1.549, 2.499, 5.829], [-1.554, 0.599, 5.833], [-10.869, 2.503, 5.83], [-10.869, 0.605, 5.821], [-7.761, 2.508, 5.829], [-7.762, 0.61, 5.823], [-4.657, 2.505, 5.836], [-4.656, 0.604, 5.837], [-10.855, 4.991, 7.608], [-7.742, 5.011, 7.617], [-1.553, 4.979, 7.632], [-4.638, 5.002, 7.644], [-7.744, 3.114, 7.617], [-1.527, 3.081, 7.617], [-10.854, 3.094, 7.622], [-4.638, 3.101, 7.627], [-9.302, 0.628, 8.494], [-12.408, 0.596, 8.503], [-6.196, 2.544, 8.531], [-9.293, 2.524, 8.519], [-3.076, 2.492, 8.516], [0.021, 2.493, 8.53], [-6.199, 0.645, 8.528], [-3.091, 0.594, 8.564], [-12.386, 4.955, 10.269], [-9.283, 5.017, 10.271], [-6.184, 3.195, 10.314], [-9.274, 3.145, 10.294], [-3.02, 3.085, 10.278], [-6.199, 0.103, 10.332], [-12.373, 3.071, 10.33], [-3.081, 4.98, 10.402], [-10.836, 0.61, 11.14], [-7.771, 0.733, 11.171], [-4.603, 2.652, 11.21], [-1.469, 0.537, 11.217], [-4.683, 0.753, 11.227], [-10.814, 2.575, 11.298], [-7.729, 2.692, 11.317], [-1.498, 2.46, 11.342], [-10.616, 0.433, 12.984], [-1.094, 4.775, 12.997], [-8.084, 0.601, 13.014], [-4.828, 0.601, 13.148], [-3.61, 3.539, 13.258], [-7.091, 3.294, 13.727], [-9.826, 2.865, 13.644], [-12.503, 2.166, 13.718], [-2.604, 1.109, 14.212], [-6.643, 0.766, 15.049], [-11.848, 4.579, 15.07], [-9.317, 0.426, 15.202], [-1.894, 3.567, 15.3], [-4.651, 2.439, 15.337], [-1.174, 1.002, 16.425], [-11.124, 1.986, 16.3], [-3.799, 4.995, 16.392], [-6.208, 3.85, 16.573], [-8.65, 2.863, 16.369], [-0.521, 3.413, 17.573], [-10.485, 4.415, 17.483], [-3.042, 2.436, 17.558], [-5.536, 1.437, 17.676], [-8.012, 0.47, 17.573], [-12.356, 1.018, 18.682], [-9.894, 2.066, 18.656], [-2.426, 0.045, 18.667], [-4.891, 4.019, 18.768], [-7.404, 3.068, 18.734], [-1.748, 2.535, 19.875], [-11.701, 3.545, 19.886], [-4.161, 1.517, 19.95], [-6.7, 0.55, 19.899], [-9.248, 4.56, 19.84], [-1.074, 5.078, 21.081], [-11.01, 1.075, 21.059], [-3.505, 4.025, 21.13], [-5.984, 3.008, 21.097], [-8.515, 2.046, 21.044], [-0.485, 2.678, 22.207], [-10.406, 3.662, 22.21], [-2.941, 1.676, 22.345], [-5.407, 0.627, 22.22], [-7.899, 4.592, 22.101], [-2.282, 4.134, 23.499], [-12.29, 5.093, 23.313], [-4.755, 3.256, 23.444], [-7.154, 2.235, 23.324], [-9.591, 1.092, 23.23]]}}], "notes_on_the_results": {"notes": ["the search could add or remove atoms at the chemical potentials given, as if from a reservoir, and the interface energy includes what that gained; had the two crystals been their only source, with pure elements left over, the same cells would give 2.62 J/m², or less if those elements reacted in turn"]}, "run_times": ["structure search with the learned potential PET-MAD, 4 runs (95 to 207 atoms): 567 to 981 s each on 16 vCPUs (AMD EPYC, Intel Xeon).", "r²SCAN relaxation in our DFT code, 2 runs (207 atoms): 647 to 706 s each on 16 vCPUs (Intel Xeon).", "r²SCAN single point in our DFT code (207 atoms): 2,390 s on 16 vCPUs (Intel Xeon).", "r²SCAN single point in our DFT code (207 atoms): 174 s on 16 vCPUs (Intel Xeon)."]}